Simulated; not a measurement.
{"material": "amorphous Mg₀.₅Ti₀.₅O₁.₂₉N₀.₁₄ on SiGe₃", "family": "amorphous insulators on silicon, germanium and other cubic channels", "design": {"channel": "SiGe3", "host": "Mg", "guest": "Ti", "share": 0.5, "nitrogen": 0.1}, "what": "one periodic stack of amorphous Mg₀.₅Ti₀.₅O₁.₂₉N₀.₁₄ and SiGe₃(001), with two interfaces", "formula": "Mg29Ti29Ge64N10O88Si24", "method": "A stack is periodic, with two abrupt interfaces on SiGe₃(001), and has no native oxide, interlayer, hydrogen or fixed charge. The insulator has just enough extra anions to take the electrons of the faces' cut bonds. The channel is an unstrained, ordered cell of eight atoms, and not a random alloy. The insulator was melted and quenched between the faces by the learned potential PET-MAD, with every mass set to 25 u, under restraints that keep the channel whole, its back bonds free of anions, the anions apart and the film unpolarised. Then r²SCAN relaxed it for up to about eight steps at one k-point, with the channel's inner planes held, and lined up the two sides by the potentials at their atoms. The insulator's edges are medians over 6 cells of the glass alone, which PET-MAD quenched and r²SCAN relaxed. They are from PBE0 with 1/ε∞ of exact exchange, in one snapshot of PET-MAD's zero-point and 300 K vibrations. The channel's edges are HSE06's at r²SCAN's lattice, with the valence edge raised as spin–orbit coupling raises r²SCAN's. The code is our DFT code, but for the channel's lattice and spin–orbit shift and the glass's ε∞, which are VASP's.", "check_against_measurements": {"summary": "This method failed its check, against internal photoemission from one group on 12 channels and photoemission from seven groups on silicon. Between channels, a change in the insulator's conduction edge over the channel's valence edge was 0.68 eV off (root mean square), where 0.5 was allowed and predicting no change gives 0.70. A change of insulator was 0.69 eV off for electrons, against 0.64, and 0.87 for holes, against 0.92. Without silica, both were about twice as far off as predicting no change. Against internal photoemission, the conduction edges of insulators other than silica lay 0.5 eV too low on silicon, on average, and 0.5 eV too high on germanium. Barriers for holes were 0.7 eV too high on average, and Al₂O₃'s and HfO₂'s on silicon 0.9 to 2.3 eV too high. Nine of the alloy channels weren't compared, SiGe among them. The channel's gap, which the barrier for electrons subtracts, is unchecked, as are the density, the permittivity and the bonds.", "properties": {}}, "caveats": ["The potential feels no long-range field, and it sets where the ions near the interface end up, and so the interface's dipole. Melting eight pairs again in r²SCAN moved their mean barriers by up to 0.7 eV, and the standard errors leave that out.", "A stack has a gap if r²SCAN gives it over 0.3 eV at its one k-point. The others are averaged in, and the mean is unsound if they are the majority.", "By our own rule, a cell is partly crystallised if its cations' strongest Bragg peak is over half a perfect crystal's. Glassy ones have 0.15 to 0.4 of it, and some lie between.", "The hybrid's gaps of these glasses can miss those of real films by about 2 eV either way. Silica's is 9.9 eV against a measured 8.9 (Afanas'ev and Stesmans, 2000)."], "this_stack": {"electron_barrier_ev": 0.768, "hole_barrier_ev": 3.169, "r2scan_gap_at_one_k_point_ev": 0.81}, "mean_of_all_stacks": {"electron_barrier_ev": 1.401, "hole_barrier_ev": 2.536, "percent_with_a_gap": 100.0}, "partly_crystallised": false, "strongest_bragg_peak_of_the_cations": 0.236, "mean_atom_of_the_channel_faces": {"bonds_to_insulator_anions": 2.062, "bonds_to_insulator_cations": 0.125, "bonds_along_the_face": 0.0, "share_with_under_four_bonds": 0.0}, "largest_force_left_ev_angstrom": 0.063, "quench_ps": 14.4, "structure_from_learned_potential": {"lattice_angstrom": [[11.229, 0.0, 0.0], [0.0, 11.229, 0.0], [0.0, 0.0, 31.631]], "sites_fractional": [["Ge", 0.0188, 0.017, 0.4369], ["Ge", 0.2234, 0.2266, 0.4429], ["Ge", 0.9641, 0.4966, 0.454], ["Ge", 0.2607, 0.7813, 0.4443], ["Ge", 0.4838, 0.9858, 0.4347], ["Ge", 0.7535, 0.2711, 0.4506], ["Ge", 0.5222, 0.5287, 0.4381], ["Ge", 0.7302, 0.7439, 0.4438], ["Ge", 0.3659, 0.1272, 0.3958], ["Ge", 0.3668, 0.6322, 0.3993], ["Ge", 0.8648, 0.132, 0.4017], ["Ge", 0.8701, 0.625, 0.4005], ["Si", 0.1152, 0.3869, 0.4062], ["Si", 0.1302, 0.8808, 0.3947], ["Si", 0.6295, 0.3786, 0.3991], ["Si", 0.6254, 0.8746, 0.3955], ["Si", 0.2497, 0.0007, 0.3523], ["Si", 0.2441, 0.498, 0.3583], ["Si", 0.7499, 0.0019, 0.356], ["Si", 0.7502, 0.5, 0.3552], ["Ge", 0.9998, 0.2565, 0.3582], ["Ge", 0.0002, 0.7493, 0.3563], ["Ge", 0.5022, 0.254, 0.3562], ["Ge", 0.499, 0.7492, 0.3541], ["Ge", 0.1264, 0.1236, 0.3106], ["Ge", 0.3736, 0.3764, 0.3106], ["Ge", 0.1264, 0.6236, 0.3106], ["Ge", 0.3736, 0.8764, 0.3106], ["Ge", 0.6264, 0.1236, 0.3106], ["Ge", 0.8736, 0.3764, 0.3106], ["Ge", 0.6264, 0.6236, 0.3106], ["Ge", 0.8736, 0.8764, 0.3106], ["Ge", 0.0014, 0.9986, 0.2653], ["Ge", 0.2486, 0.2514, 0.2653], ["Ge", 0.0014, 0.4986, 0.2653], ["Ge", 0.2486, 0.7514, 0.2653], ["Ge", 0.5014, 0.9986, 0.2653], ["Ge", 0.7486, 0.2514, 0.2653], ["Ge", 0.5014, 0.4986, 0.2653], ["Ge", 0.7486, 0.7514, 0.2653], ["Ge", 0.3736, 0.1236, 0.2209], ["Ge", 0.3736, 0.6236, 0.2209], ["Ge", 0.8736, 0.1236, 0.2209], ["Ge", 0.8736, 0.6236, 0.2209], ["Si", 0.1264, 0.3764, 0.2209], ["Si", 0.1264, 0.8764, 0.2209], ["Si", 0.6264, 0.3764, 0.2209], ["Si", 0.6264, 0.8764, 0.2209], ["Si", 0.2486, 0.9986, 0.1775], ["Si", 0.2486, 0.4986, 0.1775], ["Si", 0.7486, 0.9986, 0.1775], ["Si", 0.7486, 0.4986, 0.1775], ["Ge", 0.0014, 0.2514, 0.1775], ["Ge", 0.0014, 0.7514, 0.1775], ["Ge", 0.5014, 0.2514, 0.1775], ["Ge", 0.5014, 0.7514, 0.1775], ["Ge", 0.1264, 0.1236, 0.1331], ["Ge", 0.3736, 0.3764, 0.1331], ["Ge", 0.1264, 0.6236, 0.1331], ["Ge", 0.3736, 0.8764, 0.1331], ["Ge", 0.6264, 0.1236, 0.1331], ["Ge", 0.8736, 0.3764, 0.1331], ["Ge", 0.6264, 0.6236, 0.1331], ["Ge", 0.8736, 0.8764, 0.1331], ["Ge", 0.0047, 0.9994, 0.0837], ["Ge", 0.2531, 0.2467, 0.0887], ["Ge", 0.0018, 0.5042, 0.0869], ["Ge", 0.2447, 0.7503, 0.0853], ["Ge", 0.5005, 0.0027, 0.0856], ["Ge", 0.7489, 0.2506, 0.0847], ["Ge", 0.506, 0.5003, 0.0847], ["Ge", 0.752, 0.7471, 0.0874], ["Ge", 0.3537, 0.1097, 0.0405], ["Ge", 0.3697, 0.6217, 0.0405], ["Ge", 0.8727, 0.1219, 0.0378], ["Ge", 0.8756, 0.6273, 0.0405], ["Si", 0.1341, 0.3784, 0.0471], ["Si", 0.1246, 0.8703, 0.0365], ["Si", 0.6366, 0.3821, 0.0376], ["Si", 0.6357, 0.8756, 0.0439], ["Si", 0.2669, 0.9255, 0.9831], ["Si", 0.2668, 0.4715, 0.9985], ["Si", 0.7693, 0.9708, 0.9958], ["Si", 0.7855, 0.4873, 0.993], ["Ge", 0.9994, 0.2746, 0.0001], ["Ge", 0.9706, 0.7665, 0.9872], ["Ge", 0.4736, 0.2673, 0.0036], ["Ge", 0.4909, 0.7688, 0.0], ["Ti", 0.1186, 0.6434, 0.5254], ["Ti", 0.1395, 0.0568, 0.588], ["O", 0.3667, 0.3755, 0.9811], ["O", 0.3575, 0.5678, 0.8027], ["O", 0.5166, 0.7419, 0.8581], ["O", 0.1825, 0.7398, 0.7833], ["Ti", 0.4838, 0.6323, 0.8994], ["N", 0.7709, 0.1012, 0.6706], ["O", 0.9949, 0.2819, 0.817], ["Mg", 0.6855, 0.7977, 0.8551], ["O", 0.2134, 0.2131, 0.5994], ["O", 0.325, 0.6092, 0.8895], ["O", 0.9778, 0.6393, 0.8269], ["O", 0.243, 0.792, 0.9599], ["O", 0.7312, 0.608, 0.8525], ["Ti", 0.3347, 0.4085, 0.5131], ["Mg", 0.6814, 0.4325, 0.8563], ["Ti", 0.2818, 0.3934, 0.6138], ["O", 0.2993, 0.315, 0.7959], ["O", 0.7763, 0.6283, 0.6815], ["Ti", 0.6324, 0.7819, 0.7605], ["Ti", 0.4598, 0.9533, 0.8417], ["O", 0.9277, 0.0437, 0.886], ["Ti", 0.8126, 0.9536, 0.9091], ["N", 0.8694, 0.8867, 0.9681], ["O", 0.8628, 0.0801, 0.807], ["O", 0.6871, 0.3893, 0.7118], ["O", 0.4908, 0.7034, 0.7292], ["Ti", 0.8879, 0.7705, 0.6917], ["Ti", 0.7891, 0.5053, 0.7247], ["Ti", 0.5186, 0.0563, 0.7555], ["O", 0.9961, 0.0173, 0.5628], ["O", 0.0069, 0.7036, 0.6631], ["Mg", 0.5188, 0.028, 0.944], ["Ti", 0.9847, 0.3538, 0.7575], ["O", 0.5331, 0.4696, 0.8952], ["Mg", 0.2043, 0.186, 0.9241], ["Mg", 0.0705, 0.541, 0.6755], ["O", 0.2287, 0.0232, 0.9484], ["O", 0.4587, 0.4701, 0.4848], ["O", 0.1194, 0.1194, 0.4611], ["O", 0.5114, 0.2081, 0.9508], ["O", 0.6312, 0.005, 0.6164], ["O", 0.3562, 0.5472, 0.6053], ["O", 0.6266, 0.6305, 0.4596], ["O", 0.2117, 0.5049, 0.5197], ["Mg", 0.8121, 0.6407, 0.5337], ["N", 0.6739, 0.6118, 0.7611], ["O", 0.9293, 0.6939, 0.7471], ["O", 0.3796, 0.8888, 0.4619], ["Ti", 0.6948, 0.9482, 0.6665], ["O", 0.5877, 0.7909, 0.643], ["O", 0.0292, 0.9234, 0.8169], ["O", 0.5397, 0.1751, 0.5678], ["O", 0.1915, 0.5795, 0.7226], ["Ti", 0.9247, 0.0847, 0.6901], ["Ti", 0.008, 0.0884, 0.8323], ["O", 0.959, 0.9331, 0.4784], ["O", 0.5484, 0.9075, 0.7882], ["Ti", 0.6388, 0.1727, 0.6171], ["O", 0.2971, 0.2583, 0.4922], ["Mg", 0.3039, 0.7306, 0.7241], ["Ti", 0.0687, 0.634, 0.7726], ["O", 0.9015, 0.3998, 0.9802], ["O", 0.634, 0.1656, 0.7708], ["N", 0.0098, 0.6759, 0.938], ["Mg", 0.2927, 0.7149, 0.8356], ["Mg", 0.517, 0.3963, 0.6832], ["N", 0.4305, 0.1029, 0.8157], ["O", 0.2723, 0.9086, 0.728], ["Mg", 0.2438, 0.9423, 0.8906], ["O", 0.6893, 0.5247, 0.557], ["Mg", 0.5429, 0.5425, 0.5906], ["Ti", 0.2878, 0.1788, 0.8339], ["O", 0.742, 0.5567, 0.9523], ["O", 0.8585, 0.3818, 0.4693], ["O", 0.6771, 0.9737, 0.869], ["Ti", 0.2871, 0.6974, 0.6095], ["Mg", 0.491, 0.9021, 0.6037], ["Mg", 0.8877, 0.9199, 0.7792], ["O", 0.2162, 0.1107, 0.6846], ["Ti", 0.5008, 0.5391, 0.7741], ["O", 0.5722, 0.0681, 0.47], ["O", 0.1914, 0.5228, 0.9587], ["N", 0.208, 0.7545, 0.4964], ["Mg", 0.7325, 0.36, 0.5446], ["Mg", 0.7016, 0.1235, 0.8329], ["Ti", 0.611, 0.0682, 0.5268], ["Mg", 0.4787, 0.2836, 0.7823], ["O", 0.2559, 0.0237, 0.5509], ["O", 0.766, 0.2452, 0.5917], ["Mg", 0.3397, 0.8815, 0.526], ["Ti", 0.9969, 0.4394, 0.8413], ["O", 0.4279, 0.439, 0.7364], ["Ti", 0.6077, 0.6753, 0.68], ["Mg", 0.1892, 0.9235, 0.7848], ["O", 0.3537, 0.3357, 0.6584], ["Mg", 0.3531, 0.1742, 0.5574], ["O", 0.6932, 0.019, 0.9542], ["O", 0.1699, 0.1011, 0.8699], ["O", 0.9369, 0.9352, 0.719], ["O", 0.1622, 0.1035, 0.7916], ["O", 0.5057, 0.9567, 0.5404], ["Mg", 0.876, 0.1079, 0.5949], ["Ti", 0.2392, 0.4392, 0.7542], ["Mg", 0.8407, 0.6217, 0.9075], ["N", 0.1056, 0.4711, 0.7872], ["Ti", 0.8784, 0.9036, 0.5263], ["O", 0.9455, 0.4519, 0.7083], ["Ti", 0.4987, 0.303, 0.9008], ["O", 0.1382, 0.6909, 0.5838], ["Ti", 0.2574, 0.9489, 0.6713], ["O", 0.1394, 0.931, 0.6268], ["O", 0.8426, 0.8719, 0.6468], ["O", 0.0, 0.1371, 0.6409], ["Mg", 0.2932, 0.4479, 0.8551], ["O", 0.3162, 0.8898, 0.8287], ["O", 0.1502, 0.3243, 0.725], ["O", 0.0768, 0.2739, 0.9507], ["O", 0.5582, 0.2397, 0.6587], ["O", 0.5641, 0.4253, 0.806], ["N", 0.8608, 0.4632, 0.7831], ["O", 0.418, 0.9138, 0.9842], ["O", 0.3825, 0.3547, 0.5639], ["O", 0.3858, 0.0006, 0.6425], ["Ti", 0.174, 0.6788, 0.9277], ["Mg", 0.2361, 0.1722, 0.7425], ["Ti", 0.8115, 0.6213, 0.8025], ["O", 0.1356, 0.4245, 0.6353], ["O", 0.8897, 0.454, 0.8841], ["O", 0.9188, 0.2124, 0.7287], ["O", 0.7651, 0.8005, 0.7986], ["N", 0.3445, 0.2796, 0.881], ["Mg", 0.0345, 0.4415, 0.9322], ["O", 0.7131, 0.8214, 0.7134], ["O", 0.1681, 0.7794, 0.8791], ["O", 0.7719, 0.7867, 0.4959], ["Mg", 0.0121, 0.8054, 0.6109], ["O", 0.4234, 0.9801, 0.8961], ["O", 0.2871, 0.7643, 0.6617], ["Mg", 0.1292, 0.2515, 0.6591], ["O", 0.9134, 0.7767, 0.5599], ["O", 0.7648, 0.0147, 0.5423], ["Mg", 0.3976, 0.1614, 0.6707], ["O", 0.5161, 0.708, 0.9484], ["O", 0.382, 0.7837, 0.5772], ["O", 0.5716, 0.9986, 0.7061], ["O", 0.6247, 0.2589, 0.8668], ["Mg", 0.0039, 0.7928, 0.8606], ["O", 0.5571, 0.5451, 0.6528], ["O", 0.1248, 0.4517, 0.8753], ["O", 0.697, 0.2401, 0.5012], ["N", 0.9744, 0.5835, 0.5016], ["O", 0.4134, 0.1708, 0.7338], ["Mg", 0.7309, 0.2217, 0.7209], ["O", 0.8397, 0.8027, 0.8864]]}, "structure_after_r2scan": {"lattice_angstrom": [[11.229, 0.0, 0.0], [0.0, 11.229, 0.0], [0.0, 0.0, 31.631]], "sites_fractional": [["Ge", 0.0176, 0.0144, 0.4387], ["Ge", 0.2217, 0.2209, 0.4425], ["Ge", 0.962, 0.4895, 0.4551], ["Ge", 0.2598, 0.776, 0.4441], ["Ge", 0.4773, 0.9814, 0.4336], ["Ge", 0.7508, 0.2698, 0.4513], ["Ge", 0.5205, 0.527, 0.4394], ["Ge", 0.7269, 0.7381, 0.4438], ["Ge", 0.3626, 0.124, 0.395], ["Ge", 0.3665, 0.6292, 0.3998], ["Ge", 0.8626, 0.128, 0.4036], ["Ge", 0.8685, 0.6202, 0.4016], ["Si", 0.1147, 0.3827, 0.4074], ["Si", 0.128, 0.8787, 0.3961], ["Si", 0.6278, 0.3783, 0.4002], ["Si", 0.624, 0.873, 0.3966], ["Si", 0.2463, 0.9972, 0.3519], ["Si", 0.2428, 0.4964, 0.3581], ["Si", 0.7483, 0.0006, 0.3561], ["Si", 0.7487, 0.4986, 0.3551], ["Ge", 0.9981, 0.2536, 0.3587], ["Ge", 0.9987, 0.7474, 0.3565], ["Ge", 0.5013, 0.2529, 0.356], ["Ge", 0.4984, 0.7478, 0.3542], ["Ge", 0.1264, 0.1236, 0.3106], ["Ge", 0.3736, 0.3764, 0.3106], ["Ge", 0.1264, 0.6236, 0.3106], ["Ge", 0.3736, 0.8764, 0.3106], ["Ge", 0.6264, 0.1236, 0.3106], ["Ge", 0.8736, 0.3764, 0.3106], ["Ge", 0.6264, 0.6236, 0.3106], ["Ge", 0.8736, 0.8764, 0.3106], ["Ge", 0.0014, 0.9986, 0.2653], ["Ge", 0.2486, 0.2514, 0.2653], ["Ge", 0.0014, 0.4986, 0.2653], ["Ge", 0.2486, 0.7514, 0.2653], ["Ge", 0.5014, 0.9986, 0.2653], ["Ge", 0.7486, 0.2514, 0.2653], ["Ge", 0.5014, 0.4986, 0.2653], ["Ge", 0.7486, 0.7514, 0.2653], ["Ge", 0.3736, 0.1236, 0.2209], ["Ge", 0.3736, 0.6236, 0.2209], ["Ge", 0.8736, 0.1236, 0.2209], ["Ge", 0.8736, 0.6236, 0.2209], ["Si", 0.1264, 0.3764, 0.2209], ["Si", 0.1264, 0.8764, 0.2209], ["Si", 0.6264, 0.3764, 0.2209], ["Si", 0.6264, 0.8764, 0.2209], ["Si", 0.2486, 0.9986, 0.1775], ["Si", 0.2486, 0.4986, 0.1775], ["Si", 0.7486, 0.9986, 0.1775], ["Si", 0.7486, 0.4986, 0.1775], ["Ge", 0.0014, 0.2514, 0.1775], ["Ge", 0.0014, 0.7514, 0.1775], ["Ge", 0.5014, 0.2514, 0.1775], ["Ge", 0.5014, 0.7514, 0.1775], ["Ge", 0.1264, 0.1236, 0.1331], ["Ge", 0.3736, 0.3764, 0.1331], ["Ge", 0.1264, 0.6236, 0.1331], ["Ge", 0.3736, 0.8764, 0.1331], ["Ge", 0.6264, 0.1236, 0.1331], ["Ge", 0.8736, 0.3764, 0.1331], ["Ge", 0.6264, 0.6236, 0.1331], ["Ge", 0.8736, 0.8764, 0.1331], ["Ge", 0.0051, 0.9979, 0.0845], ["Ge", 0.2551, 0.2443, 0.0894], ["Ge", 0.0022, 0.5031, 0.0879], ["Ge", 0.245, 0.7491, 0.0864], ["Ge", 0.5012, 0.0009, 0.0863], ["Ge", 0.7502, 0.2489, 0.0854], ["Ge", 0.5073, 0.4981, 0.0855], ["Ge", 0.7537, 0.7453, 0.0884], ["Ge", 0.3539, 0.1051, 0.0406], ["Ge", 0.3697, 0.6192, 0.042], ["Ge", 0.8721, 0.1183, 0.0382], ["Ge", 0.875, 0.6237, 0.0413], ["Si", 0.1342, 0.3757, 0.0491], ["Si", 0.1241, 0.8677, 0.0381], ["Si", 0.6368, 0.3781, 0.0383], ["Si", 0.6367, 0.873, 0.0451], ["Si", 0.2691, 0.9229, 0.9866], ["Si", 0.2683, 0.4667, 0.0013], ["Si", 0.7708, 0.9655, 0.9969], ["Si", 0.7868, 0.4811, 0.995], ["Ge", 0.0016, 0.2706, 0.0027], ["Ge", 0.9736, 0.7627, 0.9904], ["Ge", 0.475, 0.2617, 0.0062], ["Ge", 0.4931, 0.7632, 0.0029], ["Ti", 0.1226, 0.6333, 0.5262], ["Ti", 0.1414, 0.0451, 0.5891], ["O", 0.3686, 0.371, 0.9848], ["O", 0.3676, 0.5572, 0.8069], ["O", 0.5261, 0.7335, 0.8619], ["O", 0.189, 0.7248, 0.7865], ["Ti", 0.4902, 0.6236, 0.9025], ["N", 0.7873, 0.085, 0.6688], ["O", 0.0041, 0.2653, 0.8219], ["Mg", 0.6945, 0.7851, 0.8569], ["O", 0.2146, 0.1967, 0.6001], ["O", 0.3319, 0.6032, 0.8928], ["O", 0.9839, 0.6258, 0.8281], ["O", 0.2462, 0.7863, 0.964], ["O", 0.7396, 0.594, 0.8546], ["Ti", 0.3356, 0.3982, 0.5129], ["Mg", 0.6765, 0.4232, 0.8551], ["Ti", 0.2914, 0.3845, 0.6137], ["O", 0.3044, 0.2989, 0.7956], ["O", 0.7803, 0.6128, 0.6836], ["Ti", 0.6395, 0.7674, 0.7621], ["Ti", 0.4661, 0.9397, 0.8437], ["O", 0.9346, 0.0332, 0.8879], ["Ti", 0.8176, 0.9434, 0.9104], ["N", 0.8718, 0.8812, 0.9703], ["O", 0.8689, 0.0664, 0.809], ["O", 0.6859, 0.377, 0.7148], ["O", 0.4952, 0.6865, 0.7306], ["Ti", 0.8916, 0.7521, 0.6931], ["Ti", 0.7893, 0.4906, 0.7271], ["Ti", 0.5272, 0.0436, 0.7575], ["O", 0.9895, 0.0195, 0.5692], ["O", 0.0125, 0.6873, 0.665], ["Mg", 0.5208, 0.0202, 0.9467], ["Ti", 0.98, 0.3417, 0.7602], ["O", 0.533, 0.4581, 0.8959], ["Mg", 0.2062, 0.1767, 0.9257], ["Mg", 0.0737, 0.5244, 0.6771], ["O", 0.2332, 0.0156, 0.9497], ["O", 0.4595, 0.4663, 0.4867], ["O", 0.1146, 0.1204, 0.4626], ["O", 0.5129, 0.2009, 0.9531], ["O", 0.637, 0.9946, 0.617], ["O", 0.3676, 0.5354, 0.6063], ["O", 0.6208, 0.6309, 0.4623], ["O", 0.2127, 0.492, 0.5233], ["Mg", 0.8205, 0.6349, 0.5339], ["N", 0.6789, 0.5983, 0.764], ["O", 0.9344, 0.6778, 0.7491], ["O", 0.377, 0.8839, 0.4622], ["Ti", 0.7047, 0.9355, 0.6661], ["O", 0.5928, 0.778, 0.6431], ["O", 0.0358, 0.9106, 0.8188], ["O", 0.5372, 0.167, 0.57], ["O", 0.1936, 0.5661, 0.7245], ["Ti", 0.9326, 0.077, 0.6959], ["Ti", 0.0137, 0.0776, 0.8343], ["O", 0.9708, 0.9314, 0.483], ["O", 0.553, 0.8928, 0.7893], ["Ti", 0.6411, 0.162, 0.615], ["O", 0.2988, 0.2481, 0.4919], ["Mg", 0.3084, 0.7146, 0.7237], ["Ti", 0.0766, 0.6198, 0.7732], ["O", 0.9048, 0.3951, 0.9832], ["O", 0.6402, 0.1535, 0.7726], ["N", 0.0152, 0.6703, 0.9421], ["Mg", 0.2965, 0.7036, 0.8387], ["Mg", 0.5184, 0.3835, 0.6835], ["N", 0.4362, 0.0892, 0.8174], ["O", 0.2734, 0.8897, 0.7288], ["Mg", 0.2499, 0.9328, 0.8927], ["O", 0.7024, 0.5172, 0.5586], ["Mg", 0.5577, 0.5415, 0.5916], ["Ti", 0.2929, 0.1654, 0.8347], ["O", 0.7443, 0.5465, 0.9531], ["O", 0.8531, 0.3789, 0.4747], ["O", 0.685, 0.9624, 0.8697], ["Ti", 0.2932, 0.6846, 0.6092], ["Mg", 0.4973, 0.8922, 0.6026], ["Mg", 0.8938, 0.9075, 0.7816], ["O", 0.2331, 0.0955, 0.6863], ["Ti", 0.5011, 0.5273, 0.7744], ["O", 0.5587, 0.068, 0.4698], ["O", 0.1952, 0.5152, 0.9605], ["N", 0.2137, 0.7409, 0.4968], ["Mg", 0.748, 0.355, 0.5417], ["Mg", 0.7096, 0.1139, 0.8338], ["Ti", 0.6069, 0.0643, 0.5247], ["Mg", 0.4845, 0.2696, 0.7835], ["O", 0.2531, 0.0086, 0.551], ["O", 0.7698, 0.2364, 0.5914], ["Mg", 0.342, 0.8699, 0.5259], ["Ti", 0.0113, 0.4231, 0.8444], ["O", 0.4255, 0.4283, 0.7367], ["Ti", 0.6112, 0.6644, 0.6809], ["Mg", 0.1956, 0.9085, 0.7866], ["O", 0.3634, 0.316, 0.657], ["Mg", 0.349, 0.161, 0.5551], ["O", 0.6958, 0.0104, 0.9547], ["O", 0.1763, 0.0912, 0.8716], ["O", 0.9381, 0.9229, 0.7213], ["O", 0.1705, 0.0884, 0.7929], ["O", 0.5012, 0.9539, 0.5413], ["Mg", 0.8896, 0.1169, 0.6066], ["Ti", 0.2404, 0.4196, 0.7546], ["Mg", 0.8494, 0.6101, 0.91], ["N", 0.1073, 0.4559, 0.7882], ["Ti", 0.876, 0.8963, 0.5266], ["O", 0.9484, 0.4392, 0.7114], ["Ti", 0.505, 0.2903, 0.902], ["O", 0.1428, 0.6807, 0.585], ["Ti", 0.2638, 0.9339, 0.6718], ["O", 0.1431, 0.919, 0.6288], ["O", 0.8462, 0.8499, 0.6484], ["O", 0.0147, 0.134, 0.6498], ["Mg", 0.3093, 0.4407, 0.8592], ["O", 0.3215, 0.8775, 0.8317], ["O", 0.1569, 0.3065, 0.7254], ["O", 0.0805, 0.266, 0.9535], ["O", 0.5754, 0.2226, 0.6628], ["O", 0.5661, 0.412, 0.8057], ["N", 0.8604, 0.4445, 0.7864], ["O", 0.4202, 0.9073, 0.9871], ["O", 0.3794, 0.3392, 0.5635], ["O", 0.3959, 0.9821, 0.6443], ["Ti", 0.1777, 0.6742, 0.9316], ["Mg", 0.2463, 0.1567, 0.744], ["Ti", 0.8202, 0.6073, 0.8047], ["O", 0.1474, 0.413, 0.6373], ["O", 0.9103, 0.448, 0.8882], ["O", 0.9123, 0.2016, 0.7336], ["O", 0.7714, 0.7869, 0.8001], ["N", 0.3522, 0.2666, 0.8819], ["Mg", 0.0429, 0.4332, 0.9343], ["O", 0.7147, 0.8052, 0.7142], ["O", 0.1723, 0.77, 0.8821], ["O", 0.7785, 0.7781, 0.4955], ["Mg", 0.0151, 0.7924, 0.6124], ["O", 0.4305, 0.9698, 0.898], ["O", 0.2944, 0.7479, 0.6617], ["Mg", 0.1509, 0.2388, 0.661], ["O", 0.9147, 0.7727, 0.5617], ["O", 0.754, 0.0013, 0.5366], ["Mg", 0.4113, 0.1427, 0.6719], ["O", 0.5186, 0.6988, 0.9516], ["O", 0.3883, 0.7715, 0.5774], ["O", 0.5908, 0.9936, 0.7083], ["O", 0.6321, 0.2486, 0.8681], ["Mg", 0.0102, 0.781, 0.8616], ["O", 0.5644, 0.5317, 0.654], ["O", 0.1403, 0.4372, 0.877], ["O", 0.691, 0.2337, 0.5015], ["N", 0.9794, 0.576, 0.5028], ["O", 0.4235, 0.1577, 0.7351], ["Mg", 0.7115, 0.2021, 0.7144], ["O", 0.8474, 0.7917, 0.8887]]}, "definitions": "The barrier for holes is the channel's valence edge less the insulator's, and that for electrons is the insulator's conduction edge less the channel's. By our own rule, the glass's valence edge passes over one filled level for every 20 anions, which in oxides usually puts it 0.2 to 0.7 eV under the highest, and with nitrogen can put it further. Its conduction edge passes over up to as many empty levels that are spread over fewer than ten atoms.", "run_times": ["r²SCAN and HSE06 on the channel's crystal in our DFT code (8 atoms): 227 s on 16 vCPUs (AMD EPYC).", "melt, quench and vibrations of the glass with PET-MAD, 6 runs (112 atoms): 2,342 to 2,683 s each on 4 vCPUs (AMD EPYC).", "r²SCAN relaxation of the glass in our DFT code, 6 runs (112 atoms): 168 to 383 s each on 16 vCPUs (AMD EPYC, Intel Xeon).", "levels of the glass in our DFT code, once with HSE06 and twice with dielectric-dependent PBE0, 6 runs (112 atoms): 329 to 801 s each on 16 vCPUs (AMD EPYC, Intel Xeon).", "melt and quench of the insulator on the channel with PET-MAD, 10 runs (244 atoms): 543 to 1,550 s each on 16 vCPUs (AMD EPYC, Intel Xeon).", "r²SCAN relaxation of the stack in our DFT code, 10 runs (244 atoms): 250 to 735 s each on 16 vCPUs (AMD EPYC, Intel Xeon)."]}